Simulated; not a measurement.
{"material": "amorphous SiO₂/largely crystalline HfO₂ with an oxide layer of 50% B and 50% P", "family": "dipole layers between amorphous silica and largely crystalline hafnia", "design": {"dopant": "P", "codopant": "B", "share": 50}, "added_cations_1e14_per_cm2": {"B": 3.63, "P": 3.63}, "method": "Learned potentials made this structure. NEP89 quenched the two films, and PET-MAD relaxed them, and then, with every mass set to 25 u, melted the middle of the stack at 5000 K, held it at 3200 K for 4.5 ps, cooled it to 1400 K in 9 ps and then to 100 K, and relaxed it. r²SCAN at 500 eV (PAW, Γ point, dipole correction) then relaxed it for up to 12 steps, towards 0.12 eV/Å. Atoms tagged 0 stayed where the potentials put them, and those tagged 2 moved as one body. The undoped stacks' and crystalline oxides' values were calculated beforehand in the DFT code, with the same PAW files. A threshold shift is the vacuum step of a blank, which is the same stack with a layer of HfO₂, less this stack's. In trials with P alone, no chain of bonds joined the silica to the hafnia in 3 of 16 cells. The shift of such a cell is that of two separate faces with the oxide between them, and not of a bonded gate stack.", "check_against_measurements": "This method missed its check: for six elements, differences between mean shifts were 0.32 V off, where 0.25 was allowed and predicting no change gives 0.44. That supports a large change's direction, and not its size. The other quantities are unchecked. No measured shift was compared for B. No measured shift was compared for P.", "limits": "There is no silicon channel, gate metal or fixed charge, and the layer was put at the interface by hand. The potentials have no explicit long-range electrostatics. PET-MAD's energies favour large dipoles more than r²SCAN's do, so it probably exaggerates differences between layers. The slab's free faces can set its gap. The melt's height is fixed by an assumed volume for each oxide, which the added thickness mostly repeats.", "note": "This is one small glass. Its step scatters from glass to glass by 0.6 to 1.2 V, depending on the layer, so only the mean of many is a prediction. A state's shares are as the DFT code divides it among the atoms, and another division would give other shares.", "zero_of_the_shifts": "The blank only adds HfO₂ to HfO₂, which should shift nothing, yet its vacuum step lies 0.26 ± 0.05 V from that of the stack with no layer, for an unknown cause. So the zero of these shifts is unsure by about that much, and those from the blank were mostly more negative than the measured ones.", "threshold_shift_of_all_cells_V": {"mean": -0.343, "standard_error": 0.113, "cells": 126, "mean_from_the_stack_with_no_layer": -0.078}, "r2SCAN": {"vacuum_step_hafnia_less_silica_eV": -1.186, "slab_gap_eV": 4.123, "highest_filled_state_shares": {"O": 0.95, "Si": 0.0, "Hf": 0.05, "B": 0.0, "P": 0.0}, "lowest_empty_state_shares": {"O": 0.38, "Si": 0.0, "Hf": 0.62, "B": 0.0, "P": 0.0}, "threshold_shift_V": -0.153, "largest_force_left_eV_per_angstrom": 0.097, "dopants": {"B": {"effective_coordination_number": 2.99, "oxygen_bond_angstrom": 1.365, "share_of_its_oxygens_on_Si": 0.45, "share_of_its_oxygens_on_Hf": 0.45}, "P": {"effective_coordination_number": 3.88, "oxygen_bond_angstrom": 1.531, "share_of_its_oxygens_on_Si": 0.38, "share_of_its_oxygens_on_Hf": 0.5}}, "Si_O_Si_bridges": 42, "oxygens_on_one_Si": 12, "O_O_bonds": 0}, "structure_from_the_learned_potentials": {"cell_angstrom": [10.5, 10.5, 30.0], "elements": "O Si O O O O Si O O O Si O O O Si O O Si O Si O Si O O O Si O Si Si O Si Si O O O O Si O O O O O Si O O O O O Si Si Si Si O O O O O O O O Si O O Si Si Si O O Si O Si O Hf O O O Hf Hf Hf O O O Hf Hf O O O Hf Hf O O Hf O O O O Hf O O Hf Hf Hf O O O O O O Hf O Hf O O O O O Hf O Hf Hf O Hf O Hf O O O O O O Hf O Hf O O O O O Hf Hf O O O O B O P O B O P O O O O O P O B O O O O P O B O O", "tags": "101011110110010110111010100010111101110000100001001010100100000101101100222222211122122112121111122112221122211121212121212121212211221212111211111111111111111111111111", "positions_angstrom": [[6.915, 2.571, 15.997], [9.276, 6.598, 9.006], [1.28, 10.216, 10.632], [2.996, 5.014, 5.289], [10.315, 4.609, 11.363], [10.024, 8.387, 11.74], [7.06, 6.077, 13.864], [9.966, 0.306, 12.638], [1.563, 6.036, 7.02], [8.688, 6.464, 10.51], [10.294, 9.941, 11.268], [9.256, 2.443, 7.574], [2.486, 1.594, 9.013], [7.373, 8.42, 11.82], [8.118, 1.306, 7.462], [7.6, 1.072, 11.798], [4.877, 3.315, 11.655], [5.619, 5.34, 8.56], [3.502, 1.039, 11.244], [2.703, 0.323, 10.021], [7.414, 4.78, 14.772], [3.418, 9.474, 7.543], [3.103, 2.566, 13.382], [8.483, 7.932, 8.488], [4.905, 1.075, 13.766], [4.455, 5.193, 5.992], [5.246, 6.572, 5.63], [1.819, 4.564, 6.356], [9.078, 3.558, 11.681], [4.248, 5.209, 7.65], [4.881, 9.97, 13.797], [0.655, 3.464, 10.472], [5.21, 9.465, 12.305], [9.026, 2.83, 13.14], [0.328, 7.123, 8.952], [6.398, 9.911, 10.176], [8.701, 1.245, 13.018], [2.144, 3.312, 11.08], [0.644, 3.569, 8.861], [4.739, 2.2, 7.706], [10.146, 8.079, 6.578], [4.772, 8.794, 6.967], [8.698, 7.45, 11.795], [6.522, 4.073, 8.041], [7.016, 1.912, 6.428], [3.622, 9.763, 9.146], [6.17, 6.789, 8.088], [9.88, 2.41, 10.747], [5.922, 2.996, 6.95], [5.887, 7.631, 6.714], [7.655, 0.455, 10.255], [8.675, 8.676, 7.062], [0.198, 7.642, 19.77], [8.685, 10.321, 7.111], [9.131, 10.268, 10.163], [0.257, 4.085, 6.253], [2.465, 3.141, 6.878], [8.435, 6.597, 13.16], [2.119, 8.528, 7.396], [7.323, 1.287, 8.877], [10.026, 3.853, 7.707], [3.101, 0.407, 6.81], [5.366, 3.873, 5.69], [6.003, 4.479, 11.474], [0.922, 7.451, 7.459], [6.726, 4.195, 16.079], [7.554, 3.952, 11.299], [9.201, 5.213, 8.107], [3.427, 2.577, 11.792], [5.52, 5.197, 10.132], [3.167, 1.871, 7.558], [7.318, 8.254, 6.224], [9.681, 2.361, 23.181], [8.326, 9.364, 24.642], [3.075, 5.86, 24.652], [8.326, 5.86, 24.643], [9.694, 5.859, 23.175], [7.024, 4.108, 24.281], [9.694, 9.362, 23.173], [5.509, 0.253, 19.216], [1.834, 9.693, 20.594], [3.737, 2.004, 15.58], [1.779, 7.61, 24.282], [7.031, 7.611, 24.273], [3.808, 2.254, 18.562], [8.267, 0.624, 22.691], [5.876, 2.363, 24.71], [7.518, 0.425, 19.09], [3.53, 3.308, 17.012], [3.018, 4.103, 22.701], [2.714, 5.109, 16.022], [1.771, 0.612, 24.289], [9.833, 2.282, 21.178], [1.792, 5.595, 20.376], [3.331, 10.096, 18.216], [3.46, 7.52, 18.727], [4.104, 6.4, 17.111], [0.623, 2.361, 24.711], [5.546, 4.108, 22.897], [0.273, 2.028, 18.008], [0.169, 5.705, 19.261], [4.441, 5.861, 23.179], [0.298, 4.108, 22.898], [5.886, 5.866, 24.701], [5.222, 7.688, 10.553], [7.244, 8.869, 19.591], [3.03, 7.613, 22.697], [5.545, 0.615, 22.897], [4.429, 2.362, 23.188], [1.564, 1.73, 19.705], [0.296, 0.508, 20.697], [4.285, 5.942, 21.079], [5.887, 9.359, 24.703], [3.649, 4.864, 18.468], [5.556, 7.612, 22.885], [3.434, 9.446, 14.274], [7.024, 0.614, 24.28], [8.444, 6.568, 18.732], [4.441, 9.362, 23.181], [8.784, 7.755, 20.514], [3.067, 2.364, 24.67], [2.547, 7.774, 20.571], [8.268, 4.102, 22.693], [8.484, 3.656, 20.58], [0.634, 5.864, 24.706], [9.625, 0.633, 19.008], [3.075, 9.364, 24.653], [1.447, 0.706, 17.237], [0.297, 0.615, 22.898], [3.016, 0.624, 22.702], [3.452, 4.351, 20.424], [9.842, 3.82, 19.04], [1.773, 4.108, 24.288], [8.318, 2.363, 24.661], [9.502, 9.486, 21.125], [0.308, 7.611, 22.888], [5.92, 6.54, 18.391], [8.281, 7.613, 22.688], [3.516, 0.848, 19.948], [5.155, 8.799, 18.914], [4.262, 9.033, 20.756], [0.633, 9.358, 24.704], [0.29, 4.769, 15.118], [9.365, 5.749, 21.009], [3.037, 8.679, 15.359], [6.395, 7.085, 14.974], [5.979, 8.762, 11.153], [5.175, 4.55, 16.33], [5.957, 8.273, 15.553], [5.463, 8.305, 16.836], [8.041, 1.482, 16.008], [7.492, 4.768, 17.405], [3.448, 7.416, 15.52], [4.146, 2.472, 21.061], [7.411, 2.163, 19.904], [6.96, 4.874, 19.854], [1.177, 4.903, 16.26], [2.211, 9.244, 16.28], [3.895, 1.882, 14.258], [0.778, 5.921, 17.364], [8.147, 0.889, 14.567], [6.017, 9.414, 14.808], [1.397, 3.508, 17.096], [7.168, 5.706, 18.608], [9.346, 2.091, 16.471], [2.357, 10.19, 17.245], [6.027, 5.538, 12.724], [7.562, 0.438, 17.016]]}, "structure_after_r2SCAN": {"cell_angstrom": [10.5, 10.5, 30.0], "elements": "O Si O O O O Si O O O Si O O O Si O O Si O Si O Si O O O Si O Si Si O Si Si O O O O Si O O O O O Si O O O O O Si Si Si Si O O O O O O O O Si O O Si Si Si O O Si O Si O Hf O O O Hf Hf Hf O O O Hf Hf O O O Hf Hf O O Hf O O O O Hf O O Hf Hf Hf O O O O O O Hf O Hf O O O O O Hf O Hf Hf O Hf O Hf O O O O O O Hf O Hf O O O O O Hf Hf O O O O B O P O B O P O O O O O P O B O O O O P O B O O", "tags": "101011110110010110111010100010111101110000100001001010100100000101101100222222211122122112121111122112221122211121212121212121212211221212111211111111111111111111111111", "positions_angstrom": [[7.03, 2.263, 15.781], [9.276, 6.598, 9.006], [1.27, 10.114, 10.522], [2.996, 5.014, 5.289], [10.227, 4.496, 11.39], [10.006, 8.283, 11.664], [7.085, 5.903, 13.798], [10.024, 0.193, 12.519], [1.563, 6.036, 7.02], [8.656, 6.375, 10.475], [10.303, 9.82, 11.16], [9.256, 2.443, 7.574], [2.486, 1.594, 9.013], [7.345, 8.312, 11.74], [8.118, 1.306, 7.462], [7.594, 0.875, 11.735], [4.786, 3.256, 11.677], [5.619, 5.34, 8.56], [3.431, 0.968, 11.258], [2.679, 0.298, 9.996], [7.476, 4.526, 14.557], [3.418, 9.474, 7.543], [3.122, 2.373, 13.441], [8.483, 7.932, 8.488], [4.955, 0.862, 13.651], [4.455, 5.193, 5.992], [5.246, 6.572, 5.63], [1.819, 4.564, 6.356], [9.004, 3.416, 11.654], [4.248, 5.209, 7.65], [4.929, 9.755, 13.635], [0.591, 3.394, 10.473], [5.196, 9.407, 12.09], [8.975, 2.634, 13.084], [0.328, 7.123, 8.952], [6.456, 9.76, 10.001], [8.718, 1.047, 12.926], [2.046, 3.203, 11.152], [0.644, 3.569, 8.861], [4.739, 2.2, 7.706], [10.146, 8.079, 6.578], [4.772, 8.794, 6.967], [8.675, 7.36, 11.755], [6.522, 4.073, 8.041], [7.016, 1.912, 6.428], [3.622, 9.763, 9.146], [6.17, 6.789, 8.088], [9.814, 2.325, 10.664], [5.922, 2.996, 6.95], [5.887, 7.631, 6.714], [7.669, 0.344, 10.173], [8.675, 8.676, 7.062], [0.341, 7.27, 19.595], [8.685, 10.321, 7.111], [9.148, 10.172, 10.059], [0.257, 4.085, 6.253], [2.465, 3.141, 6.878], [8.434, 6.511, 13.12], [2.119, 8.528, 7.396], [7.323, 1.287, 8.877], [10.026, 3.853, 7.707], [3.101, 0.407, 6.81], [5.366, 3.873, 5.69], [5.935, 4.384, 11.455], [0.922, 7.451, 7.459], [6.847, 3.879, 15.866], [7.475, 3.816, 11.301], [9.201, 5.213, 8.107], [3.356, 2.49, 11.837], [5.468, 5.105, 10.115], [3.167, 1.871, 7.558], [7.318, 8.254, 6.224], [9.747, 1.958, 22.95], [8.392, 8.962, 24.41], [3.141, 5.458, 24.42], [8.392, 5.457, 24.412], [9.76, 5.457, 22.943], [7.09, 3.705, 24.049], [9.759, 8.959, 22.941], [5.61, -0.044, 19.091], [1.919, 9.33, 20.349], [3.796, 1.562, 15.551], [1.845, 7.207, 24.05], [7.097, 7.208, 24.041], [3.847, 2.071, 18.518], [8.333, 0.222, 22.46], [5.942, 1.96, 24.478], [7.623, 0.113, 18.944], [3.64, 2.992, 16.864], [3.083, 3.7, 22.469], [2.874, 4.766, 15.786], [1.837, 0.21, 24.057], [9.863, 1.894, 20.944], [1.92, 5.207, 20.112], [3.447, 9.839, 18.039], [3.606, 7.21, 18.527], [4.241, 6.083, 16.902], [0.689, 1.958, 24.479], [5.612, 3.706, 22.665], [0.372, 1.732, 17.838], [0.31, 5.369, 19.008], [4.507, 5.458, 22.947], [0.364, 3.705, 22.667], [5.952, 5.463, 24.47], [5.222, 7.576, 10.418], [7.33, 8.522, 19.408], [3.096, 7.21, 22.466], [5.611, 0.212, 22.665], [4.495, 1.959, 22.956], [1.636, 1.406, 19.555], [0.381, 0.129, 20.478], [4.404, 5.509, 20.846], [5.953, 8.956, 24.471], [3.759, 4.601, 18.235], [5.622, 7.21, 22.653], [3.507, 9.179, 14.109], [7.09, 0.211, 24.048], [8.615, 6.27, 18.449], [4.507, 8.96, 22.949], [8.875, 7.38, 20.289], [3.133, 1.961, 24.438], [2.635, 7.402, 20.337], [8.334, 3.699, 22.461], [8.596, 3.342, 20.355], [0.7, 5.462, 24.474], [9.725, 0.291, 18.786], [3.141, 8.961, 24.421], [1.565, 0.437, 17.068], [0.363, 0.212, 22.666], [3.082, 0.222, 22.47], [3.572, 3.927, 20.16], [9.974, 3.493, 18.833], [1.839, 3.705, 24.056], [8.384, 1.96, 24.429], [9.583, 9.102, 20.888], [0.374, 7.209, 22.657], [6.11, 6.239, 18.017], [8.347, 7.21, 22.456], [3.588, 0.484, 19.809], [5.266, 8.513, 18.734], [4.33, 8.697, 20.584], [0.699, 8.955, 24.472], [0.445, 4.478, 14.883], [9.472, 5.378, 20.769], [3.129, 8.401, 15.198], [6.456, 6.81, 15.007], [5.987, 8.652, 11.002], [5.298, 4.19, 16.146], [6.03, 8.071, 15.43], [5.532, 8.215, 16.689], [8.131, 1.162, 15.866], [7.676, 4.427, 17.16], [3.565, 7.142, 15.349], [4.266, 2.071, 20.891], [7.491, 1.907, 19.597], [7.108, 4.626, 19.595], [1.335, 4.592, 16.024], [2.305, 8.962, 16.121], [3.937, 1.598, 14.221], [0.954, 5.622, 17.122], [8.23, 0.548, 14.439], [6.099, 9.107, 14.546], [1.509, 3.2, 16.878], [7.341, 5.406, 18.323], [9.44, 1.766, 16.306], [2.468, 9.917, 17.073], [5.996, 5.476, 12.672], [7.621, 0.138, 16.873]]}, "run_times": ["melt and quench of 2 cells with the learned potential PET-MAD, 64 runs (168 atoms): 2,124 to 6,098 s each on 4 vCPUs (AMD EPYC, Intel Xeon).", "r²SCAN relaxation, 128 runs (168 atoms): 118 to 1,279 s each on 16 vCPUs (AMD EPYC, Intel Xeon).", "HSE06 single point, 4 runs (168 atoms): 417 to 1,063 s each on 16 vCPUs (AMD EPYC, Intel Xeon)."]}